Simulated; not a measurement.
{"formula": "CsLuMo2O8", "space_group": "P-3m1", "property": "relaxed structure and formation energy", "method": {"name": "r²SCAN", "program": "dft", "known_error": "On oxides and halides in our tests, it missed measured formation enthalpies by 0.07 eV per atom and volumes by 1% on average. Its competing phases and elements may have used any of our builds. Put on one zero, their energies agreed within 0.13 meV per atom in nine of ten, but about one magnetic run in fifty ended in another state."}, "notes": ["A learned potential took the relaxation's first steps, and DFT finished it. No distortion of lower symmetry was looked for, except any that an order of spins or orbitals brings, so the crystal may be unstable against one.", "The hull is built from a list of measured and predicted phases of these elements, in the same method. Most of those were relaxed by a learned potential and then loosely by DFT, which in a few left the potential's cell as it was.", "In our tests the cohesive energies of 22 transition metals missed by 0.4 eV per atom on average, and a compound carries its elements' errors in proportion.", "A label such as O1 counts that element's sites, in the structure's order.", "The formation energy is relative to bcc Cs, hcp Lu (ferromagnetic in r²SCAN, unlike the real metal; the moments lower that metal by about 25 meV per Lu atom), bcc Mo and O₂ molecules.", "The relaxed crystal is itself among the listed phases, one from the Materials Project.", "In a wide-gap oxide of Ti, V, Nb, Ta, Mo or W, the gap in r²SCAN is typically 0 to 15% below the measured edge of absorption, by our tests."], "structure": {"cell": {"a": 5.954, "c": 8.151}, "sites": [["Cs", "1a", 0, 0, 0], ["Lu", "1b", 0, 0, 0.5], ["Mo", "2d", "1/3", "2/3", 0.2686], ["O", "2d", "1/3", "2/3", 0.0574], ["O", "6i", 0.1696, 0.8304, 0.3379]], "relaxed_in": "r²SCAN", "before_relaxation": {"source": "a calculated one from the Materials Project", "space_group": "P-3m1", "cell": {"a": 6.002, "c": 8.165}, "sites": [["Cs", "1a", 0, 0, 0], ["Lu", "1b", 0, 0, 0.5], ["Mo", "2d", "1/3", "2/3", 0.266], ["O", "2d", "1/3", "2/3", 0.051], ["O", "6i", 0.1682, 0.8318, 0.3367]]}}, "values": {"formation_energy_eV_per_atom": -2.616, "energy_above_hull_meV_per_atom": 8, "cohesive_energy_eV_per_atom": 5.87, "band_gap_eV": 4.48, "gap_is_direct": false, "least_direct_gap_eV": 4.52, "density_g_per_cm3": 4.17, "volume_Å3_per_atom": 20.85, "magnetic_order": "none", "dimensions_of_bonding": 3, "is_polar": false, "nearest_neighbours_Å": {"Mo–O": 1.72, "Lu–O": 2.19, "Cs–O": 3.26}, "neighbours": {"Cs": "12 O (6 at 3.26 and 6 at 3.47 Å)", "Lu": "6 O at 2.19 Å [LuO₆ octahedron]", "Mo": "4 O (1 at 1.72 and 3 at 1.78 Å) [MoO₄ tetrahedron]", "O1": "1 Mo at 1.72 Å and 3 Cs at 3.47 Å", "O2": "1 Mo at 1.78 Å, 1 Lu at 2.19 Å and 1 Cs at 3.26 Å"}, "shortest_distances_of_other_pairs_Å": {"Lu–Mo": 3.92}, "lowest_mixture_of_other_formulas": [{"formula": "Cs3LuMo3O12", "space_group": "Pnma", "share_of_atoms": 0.528, "formation_energy_eV_per_atom": -2.501, "structure_is_by_analogy": true}, {"formula": "Lu2Mo3O12", "space_group": "Pbcn", "share_of_atoms": 0.472, "formation_energy_eV_per_atom": -2.704, "structure_is_from": "the Materials Project"}], "energy_above_that_mixture_meV_per_atom": -19}, "notes_on_the_results": {"notes": ["Through its 6 O, Lu shares corners with 6 Mo. Through its 4 O, Mo shares corners with 3 Lu. That count leaves out Cs.", "The crystal lies 8 meV per atom above another structure of this formula, one built by analogy with a form of CsTmMo₂O₈, in space group P2/c. That structure has a formation energy of −2.624 eV per atom and 15.8 Å³ per atom, and is listed with 24 atoms in its primitive cell. On its own mesh of k-points, that structure's gap is 3.9 eV in r²SCAN.", "No moments survive from a start with parallel spins.", "The band gap is indirect, from K to Γ. The least direct gap lies at Γ."]}, "run_times": {"relaxation_and_ground_state": ["The learned potential PET-MAD, first guess at the structure, which DFT may not use (12 atoms): 19 s on 4 vCPUs (AMD EPYC).", "r²SCAN single point, 2 runs (12 atoms): 21 s (240 k-points) and 22 s (36 k-points, spin-polarised) on 4 vCPUs (Intel Xeon).", "r²SCAN relaxation (12 atoms, 36 k-points, 5 steps): 19 s on 4 vCPUs (Intel Xeon).", "r²SCAN single point with band energies, 2 runs (12 atoms, 36 k-points): 9 s (bands at 47 k-points) and 9 s (bands at 8 k-points) on 4 vCPUs.", "Together these used 6.6 vCPU-minutes."]}}